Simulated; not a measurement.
{"material": "amorphous SiO₂/largely crystalline HfO₂ with an oxide layer of 50% Ac and 50% Sn", "family": "dipole layers between amorphous silica and largely crystalline hafnia", "design": {"dopant": "Ac", "codopant": "Sn", "share": 50}, "added_cations_1e14_per_cm2": {"Ac": 3.63, "Sn": 3.63}, "method": "Learned potentials made this structure. NEP89 quenched the two films, and PET-MAD relaxed them, and then, with every mass set to 25 u, melted the middle of the stack at 5000 K, held it at 3200 K for 4.5 ps, cooled it to 1400 K in 9 ps and then to 100 K, and relaxed it. r²SCAN at 500 eV (PAW, Γ point, dipole correction) then relaxed it for up to 12 steps, towards 0.12 eV/Å. Atoms tagged 0 stayed where the potentials put them, and those tagged 2 moved as one body. The undoped stacks' and crystalline oxides' values were calculated beforehand in the DFT code, with the same PAW files. A threshold shift is the vacuum step of a blank, which is the same stack with a layer of HfO₂, less this stack's.", "check_against_measurements": "This method missed its check: for six elements, differences between mean shifts were 0.32 V off, where 0.25 was allowed and predicting no change gives 0.44. That supports a large change's direction, and not its size. The other quantities are unchecked. No measured shift was compared for Ac. No measured shift was compared for Sn.", "limits": "There is no silicon channel, gate metal or fixed charge, and the layer was put at the interface by hand. The potentials have no explicit long-range electrostatics. PET-MAD's energies favour large dipoles more than r²SCAN's do, so it probably exaggerates differences between layers. The slab's free faces can set its gap. The melt's height is fixed by an assumed volume for each oxide, which the added thickness mostly repeats.", "note": "This is one small glass. Its step scatters from glass to glass by 0.6 to 1.2 V, depending on the layer, so only the mean of many is a prediction. A state's shares are as the DFT code divides it among the atoms, and another division would give other shares.", "zero_of_the_shifts": "The blank only adds HfO₂ to HfO₂, which should shift nothing, yet its vacuum step lies 0.26 ± 0.05 V from that of the stack with no layer, for an unknown cause. So the zero of these shifts is unsure by about that much, and those from the blank were mostly more negative than the measured ones.", "threshold_shift_of_all_cells_V": {"mean": -0.503, "standard_error": 0.077, "cells": 111, "mean_from_the_stack_with_no_layer": -0.244}, "r2SCAN": {"vacuum_step_hafnia_less_silica_eV": -1.989, "slab_gap_eV": 3.416, "highest_filled_state_shares": {"Si": 0.04, "O": 0.93, "Hf": 0.0, "Ac": 0.03, "Sn": 0.0}, "lowest_empty_state_shares": {"Si": 0.04, "O": 0.58, "Hf": 0.09, "Ac": 0.01, "Sn": 0.29}, "threshold_shift_V": 0.462, "largest_force_left_eV_per_angstrom": 0.079, "dopants": {"Ac": {"effective_coordination_number": 6.55, "oxygen_bond_angstrom": 2.611, "share_of_its_oxygens_on_Si": 0.48, "share_of_its_oxygens_on_Hf": 0.68}, "Sn": {"effective_coordination_number": 5.12, "oxygen_bond_angstrom": 2.036, "share_of_its_oxygens_on_Si": 0.4, "share_of_its_oxygens_on_Hf": 0.65}}, "Si_O_Si_bridges": 38, "oxygens_on_one_Si": 20, "O_O_bonds": 0}, "structure_from_the_learned_potentials": {"cell_angstrom": [10.5, 10.5, 30.0], "elements": "Si Si O O Si O Si O Si Si O O O O O O Si O O Si O O Si O O O O O Si O O O O Si O O Si Si O O Si O Si Si O O Si Si O O O O O O Si O O O O O O O Si O O Si O Si Si O O Si O O O Hf Hf O Hf Hf O Hf Hf O O O O O O Hf O O O O O O O O O Hf Hf O O O Hf Hf O O O Hf O O O O Hf O Hf O O Hf Hf O Hf Hf Hf Hf O O O O O Hf O Hf O O O O O Hf O O O Hf O Ac O Sn O O Sn O O Ac O Sn O O O O Sn O Ac O Ac O", "tags": "1010111100011110001000011011000000011001111000111010100111000110000100011122122211121221221112212221211211121222212111221211212111222211212111221111111111111111111111", "positions_angstrom": [[0.134, 3.2, 12.319], [3.743, 7.962, 6.459], [0.382, 7.432, 12.672], [6.683, 7.696, 8.354], [0.864, 5.982, 13.267], [1.236, 7.81, 9.792], [5.688, 8.296, 11.282], [2.706, 5.609, 9.506], [7.82, 4.75, 7.512], [2.595, 2.684, 7.789], [5.491, 1.182, 6.626], [5.296, 5.701, 20.853], [5.615, 5.328, 13.072], [5.343, 1.272, 16.429], [0.706, 10.317, 9.677], [7.615, 5.301, 9.031], [2.109, 6.927, 8.769], [10.08, 1.79, 8.625], [6.266, 6.88, 10.758], [6.416, 6.373, 9.239], [4.412, 10.348, 8.588], [3.906, 3.559, 8.108], [4.159, 0.345, 7.051], [5.848, 8.382, 12.874], [4.203, 8.662, 10.696], [9.396, 4.462, 7.349], [6.061, 2.784, 12.37], [3.846, 3.603, 13.374], [6.806, 7.455, 6.742], [1.114, 6.364, 7.637], [6.284, 1.548, 9.122], [2.072, 2.208, 9.225], [2.573, 7.153, 5.607], [4.028, 4.717, 9.229], [5.128, 5.672, 8.576], [0.146, 2.201, 10.997], [10.48, 8.822, 9.658], [6.64, 1.864, 7.556], [7.368, 5.939, 6.487], [8.423, 8.397, 13.314], [9.861, 8.708, 12.611], [0.712, 4.752, 12.192], [7.024, 9.169, 13.732], [9.496, 8.738, 6.814], [3.752, 9.564, 6.159], [1.523, 3.654, 7.115], [3.725, 5.398, 17.881], [0.723, 1.449, 9.694], [4.543, 4.231, 10.716], [0.493, 5.216, 5.419], [10.385, 5.731, 14.558], [6.892, 3.44, 7.279], [4.297, 0.739, 11.31], [9.544, 8.254, 8.376], [1.056, 6.641, 6.045], [6.323, 9.683, 10.554], [9.545, 8.85, 10.987], [9.053, 3.259, 12.66], [3.296, 7.754, 8.024], [2.926, 1.389, 6.898], [8.011, 1.134, 7.159], [6.873, 0.223, 13.255], [5.04, 4.037, 12.259], [10.473, 7.84, 5.862], [5.292, 7.533, 6.127], [9.605, 1.288, 7.131], [10.063, 10.273, 6.749], [4.706, 10.188, 10.166], [0.107, 3.94, 6.411], [7.954, 8.522, 6.272], [10.096, 2.412, 6.023], [4.904, 0.182, 17.56], [6.143, 2.266, 20.978], [0.802, 0.147, 18.769], [1.908, 3.921, 22.764], [8.627, 0.42, 24.146], [1.187, 6.572, 16.1], [4.626, 7.426, 22.57], [3.38, 0.422, 24.155], [6.041, 2.172, 23.045], [7.17, 7.188, 19.245], [1.467, 9.781, 16.908], [6.279, 3.009, 17.348], [9.878, 3.924, 22.56], [5.212, 1.009, 18.974], [9.877, 0.423, 22.563], [4.676, 2.176, 24.522], [9.628, 2.501, 15.311], [4.626, 0.426, 22.568], [0.794, 5.672, 23.045], [2.521, 5.447, 18.977], [3.302, 8.244, 20.091], [8.656, 1.737, 20.549], [9.875, 7.424, 22.56], [1.907, 7.424, 22.765], [10.224, 5.799, 17.16], [9.925, 2.175, 24.52], [7.485, 9.173, 24.569], [7.484, 5.668, 24.574], [4.938, 3.807, 20.32], [6.041, 9.172, 23.047], [4.736, 6.674, 18.112], [9.63, 4.222, 19.457], [2.234, 2.173, 24.581], [8.466, 7.603, 20.726], [7.059, 0.596, 19.926], [1.038, 5.621, 20.915], [2.235, 9.173, 24.58], [8.552, 9.672, 20.21], [3.379, 7.423, 24.157], [7.156, 0.422, 22.754], [4.626, 3.93, 22.57], [1.906, 0.423, 22.767], [6.059, 9.226, 20.841], [0.794, 2.172, 23.049], [0.84, 2.019, 20.902], [8.628, 5.72, 18.242], [3.148, 2.962, 20.19], [9.926, 9.169, 24.52], [8.63, 7.419, 24.146], [8.26, 3.777, 20.775], [7.483, 2.17, 24.568], [9.6, 2.145, 17.287], [5.175, 7.541, 20.032], [0.793, 9.172, 23.048], [1.454, 7.335, 19.828], [7.157, 3.922, 22.755], [5.772, 4.006, 15.668], [4.747, 7.044, 15.3], [0.834, 9.154, 20.94], [7.153, 7.42, 22.762], [3.379, 3.922, 24.156], [9.925, 5.67, 24.517], [8.629, 3.92, 24.144], [9.836, 7.123, 19.428], [7.734, 1.409, 18.113], [4.676, 5.673, 24.532], [6.869, 3.99, 19.254], [2.233, 5.673, 24.576], [1.263, 3.806, 19.769], [2.202, 0.426, 15.172], [8.128, 5.691, 21.197], [4.678, 9.175, 24.526], [6.039, 5.67, 23.053], [10.338, 10.166, 13.13], [4.362, 1.177, 13.68], [4.598, 4.033, 18.196], [0.376, 0.997, 14.528], [3.002, 5.326, 16.422], [3.315, 10.373, 17.671], [10.181, 0.345, 20.425], [10.281, 0.363, 16.404], [8.185, 3.761, 17.018], [7.528, 1.413, 11.174], [5.678, 9.249, 17.818], [4.239, 5.274, 14.643], [1.604, 7.822, 17.876], [2.303, 6.064, 14.057], [1.117, 2.408, 13.341], [6.756, 9.049, 15.302], [6.055, 7.677, 16.586], [0.966, 8.399, 15.538], [8.209, 4.541, 14.642], [0.777, 2.898, 18.066], [3.011, 0.371, 20.237], [7.531, 6.373, 16.639]]}, "structure_after_r2SCAN": {"cell_angstrom": [10.5, 10.5, 30.0], "elements": "Si Si O O Si O Si O Si Si O O O O O O Si O O Si O O Si O O O O O Si O O O O Si O O Si Si O O Si O Si Si O O Si Si O O O O O O Si O O O O O O O Si O O Si O Si Si O O Si O O O Hf Hf O Hf Hf O Hf Hf O O O O O O Hf O O O O O O O O O Hf Hf O O O Hf Hf O O O Hf O O O O Hf O Hf O O Hf Hf O Hf Hf Hf Hf O O O O O Hf O Hf O O O O O Hf O O O Hf O Ac O Sn O O Sn O O Ac O Sn O O O O Sn O Ac O Ac O", "tags": "1010111100011110001000011011000000011001111000111010100111000110000100011122122211121221221112212221211211121222212111221211212111222211212111221111111111111111111111", "positions_angstrom": [[-0.038, 2.943, 12.276], [3.743, 7.962, 6.459], [-0.036, 7.206, 12.488], [6.683, 7.696, 8.354], [0.368, 5.724, 13.036], [1.211, 7.763, 9.811], [5.449, 8.147, 11.273], [2.716, 5.617, 9.517], [7.82, 4.75, 7.512], [2.595, 2.684, 7.789], [5.491, 1.182, 6.626], [4.602, 4.668, 20.603], [5.237, 5.131, 13.17], [4.592, 0.509, 16.12], [0.765, 10.245, 9.543], [7.615, 5.301, 9.031], [2.109, 6.927, 8.769], [10.08, 1.79, 8.625], [6.187, 6.801, 10.775], [6.416, 6.373, 9.239], [4.412, 10.348, 8.588], [3.906, 3.559, 8.108], [4.159, 0.345, 7.051], [5.445, 8.21, 12.871], [3.998, 8.496, 10.597], [9.396, 4.462, 7.349], [5.89, 2.698, 12.483], [3.411, 3.434, 13.013], [6.806, 7.455, 6.742], [1.114, 6.364, 7.637], [6.284, 1.548, 9.122], [2.072, 2.208, 9.225], [2.573, 7.153, 5.607], [4.028, 4.717, 9.229], [5.128, 5.672, 8.576], [0.263, 1.897, 11.063], [10.482, 8.796, 9.626], [6.64, 1.864, 7.556], [7.368, 5.939, 6.487], [8.034, 8.329, 13.026], [9.543, 8.56, 12.473], [0.422, 4.494, 11.962], [6.668, 8.947, 13.713], [9.496, 8.738, 6.814], [3.752, 9.564, 6.159], [1.523, 3.654, 7.115], [2.984, 4.593, 17.653], [0.75, 1.37, 9.646], [4.565, 4.149, 10.649], [0.493, 5.216, 5.419], [9.76, 5.341, 14.172], [6.892, 3.44, 7.279], [4.065, 0.604, 11.254], [9.544, 8.254, 8.376], [1.056, 6.641, 6.045], [6.105, 9.538, 10.6], [9.437, 8.876, 10.857], [8.853, 2.885, 12.46], [3.296, 7.754, 8.024], [2.926, 1.389, 6.898], [8.011, 1.134, 7.159], [6.448, 0.032, 13.442], [4.804, 3.875, 12.216], [10.473, 7.84, 5.862], [5.292, 7.533, 6.127], [9.605, 1.288, 7.131], [10.063, 10.273, 6.749], [4.514, 10.041, 10.156], [0.107, 3.94, 6.411], [7.954, 8.522, 6.272], [10.096, 2.412, 6.023], [4.182, -0.55, 17.276], [5.442, 1.276, 20.67], [0.197, -0.8, 18.565], [1.128, 2.909, 22.442], [7.848, -0.592, 23.824], [0.468, 5.907, 15.878], [3.846, 6.414, 22.249], [2.601, -0.59, 23.834], [5.262, 1.159, 22.723], [6.418, 6.294, 18.985], [0.751, 9.159, 16.626], [5.49, 2.259, 17.03], [9.098, 2.912, 22.238], [4.425, 0.336, 18.653], [9.097, -0.589, 22.242], [3.897, 1.163, 24.2], [9.042, 2.086, 15.168], [3.847, -0.586, 22.246], [0.014, 4.66, 22.724], [1.772, 4.55, 18.745], [2.529, 7.284, 19.895], [7.904, 0.732, 20.213], [9.096, 6.411, 22.239], [1.127, 6.412, 22.444], [9.454, 4.921, 16.75], [9.145, 1.162, 24.198], [6.705, 8.161, 24.248], [6.704, 4.656, 24.253], [4.19, 2.79, 20.006], [5.262, 8.16, 22.726], [3.986, 5.839, 17.956], [8.793, 3.103, 18.943], [1.454, 1.16, 24.259], [7.769, 6.669, 20.396], [6.312, -0.332, 19.435], [0.202, 4.619, 20.611], [1.455, 8.161, 24.258], [7.782, 8.715, 19.748], [2.599, 6.41, 23.835], [6.376, -0.59, 22.432], [3.847, 2.917, 22.248], [1.127, -0.59, 22.445], [5.243, 8.276, 20.545], [0.014, 1.16, 22.727], [0.06, 1.043, 20.601], [7.891, 4.87, 17.901], [2.39, 1.983, 19.913], [9.146, 8.156, 24.198], [7.85, 6.406, 23.825], [7.483, 2.784, 20.408], [6.703, 1.158, 24.247], [8.859, 1.619, 17.108], [4.401, 6.535, 19.844], [0.013, 8.159, 22.727], [0.72, 6.364, 19.531], [6.377, 2.91, 22.433], [4.862, 3.266, 15.4], [4.049, 6.662, 15.279], [-0.017, 8.137, 20.64], [6.373, 6.408, 22.44], [2.599, 2.91, 23.834], [9.146, 4.657, 24.195], [7.85, 2.907, 23.823], [9.105, 6.179, 19.086], [6.994, 0.665, 17.765], [3.896, 4.661, 24.21], [6.057, 3.032, 18.964], [1.454, 4.661, 24.254], [0.573, 2.832, 19.506], [1.604, -0.055, 15.185], [7.481, 4.703, 20.756], [3.898, 8.162, 24.204], [5.26, 4.658, 22.731], [10.037, 9.979, 13.06], [3.951, 1.034, 13.639], [3.806, 3.192, 17.925], [-0.066, 0.77, 14.505], [2.314, 4.646, 16.171], [2.688, 9.383, 17.409], [9.42, -0.637, 20.088], [9.631, -0.118, 16.241], [7.324, 3.091, 16.71], [7.328, 1.193, 11.222], [5.212, 8.692, 17.625], [3.62, 4.888, 14.508], [0.88, 6.929, 17.644], [1.736, 5.741, 13.952], [0.799, 2.285, 13.514], [6.553, 8.466, 15.237], [5.576, 7.156, 16.354], [0.18, 7.766, 15.366], [7.614, 4.037, 14.342], [0.219, 2.06, 17.76], [2.315, -0.641, 19.979], [6.849, 5.686, 16.35]]}, "run_times": ["melt and quench of 2 cells with the learned potential PET-MAD, 64 runs (166 atoms): 2,729 to 7,114 s each on 4 vCPUs (AMD EPYC, Intel Xeon).", "r²SCAN relaxation, 127 runs (166 atoms): 375 to 3,554 s each on 16 vCPUs (AMD EPYC, Intel Xeon).", "HSE06 single point, 3 runs (166 atoms): 745 to 1,917 s each on 16 vCPUs (AMD EPYC, Intel Xeon)."]}